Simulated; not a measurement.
{"formula": "Ti3MoZn2", "space_group": "P4/mmm", "property": "plasma frequency and Fermi velocity", "method": {"name": "r²SCAN", "program": "The DFT code and BoltzTraP2 26.3.1", "known_error": "In our tests on 28 metals, its plasma frequencies missed the measured ones by 13% in the median and were mostly too high, most of all in the magnets Fe and FeSn, at 1.7 and 2.6 times the measured."}, "notes": ["BoltzTraP2 interpolated the bands from 9480 irreducible k-points. The sums over the Fermi surface are at 300 K, without spin–orbit coupling, averaged over magnetic domains. The plasma frequency is Drude's, unscreened. All electrons are taken to have one mean free path λ, which isn't calculated. Correlations that make electrons heavier are left out.", "These are the figures of the magnetic order that is given, and can change much with that order.", "The remaining notes are on the crystal's structure and ground state.", "r²SCAN can give a metal moments that are too large, or that the real one lacks, and can choose the wrong order."], "caution": "The crystal's structure or ground state is in some doubt; see the notes after the results.", "structure": {"cell": {"a": 3.194, "c": 9.179}, "sites": [["Ti", "1a", 0, 0, 0], ["Ti", "2g", 0, 0, 0.3404], ["Mo", "1d", 0.5, 0.5, 0.5], ["Zn", "2h", 0.5, 0.5, 0.1704]], "relaxed_in": "r²SCAN", "starting_structure": "a calculated one from the Alexandria database"}, "values": {"plasma_frequency_eV": 3.45, "rms_fermi_velocity_1e5_m_per_s": 2.92, "resistivity_times_mean_free_path_1e-16_ohm_m2": 13.2, "lowest_plasma_frequency_eV": 2.42, "highest_plasma_frequency_eV": 3.86, "resistivity_times_mean_free_path_along_best_axis_1e-16_ohm_m2": 10.6, "resistivity_times_mean_free_path_along_worst_axis_1e-16_ohm_m2": 25.4}, "ground_state": {"method": "r²SCAN", "program": "dft", "energy_above_hull_meV_per_atom": 12, "magnetic_order": "antiferromagnetic"}, "notes_on_the_results": {"notes": ["The plasma frequency is 3.86 eV in the ab plane and 2.42 along c, with a root mean square of 3.45. On their own k-mesh, these sums have 0.83 states per eV and atom at the Fermi level.", "The resistivity times λ is 10.6 × 10⁻¹⁶ Ω m² in the ab plane and 25.4 along c, with a harmonic mean of 13.2.", "The remaining notes are on the crystal's structure and ground state.", "Another structure of this formula, one built by analogy with a form of Hf₃MoZn₂, in space group Cmmm, lies 10 meV per atom below the crystal.", "In its magnetic order, a distortion strains the crystal by up to 0.6%, which is averaged out in the structure that is given."]}, "run_times": {"this_property": ["r²SCAN single point with band energies, 27 runs (12 atoms, 486 k-points, spin-polarised): from 26 s (bands at 79 k-points) to 69 s (bands at 638 k-points) on 16 vCPUs, summing to 25 min.", "BoltzTraP2, band interpolation and Boltzmann transport, 4 runs (12 atoms, 18 bands): from 4 s (79 irreducible k-points) to 12 s (1,276 irreducible k-points) on 4 vCPUs (AMD EPYC), summing to 28 s.", "BoltzTraP2, band interpolation and Boltzmann transport, 2 runs (12 atoms, 18 bands): 44 s (3,402 irreducible k-points) and 5.0 min (9,480 irreducible k-points) on 32 vCPUs (Intel Xeon).", "Together these used 9.7 vCPU-hours."]}}